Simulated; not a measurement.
{"formula": "KAg2ReBr8", "space_group": "P-1", "property": "refractive index and optical absorption", "method": {"name": "r²SCAN+rVV10 by independent particles, moved to HSE06's gap, without excitons, local fields, phonons or spin–orbit coupling", "program": "dft", "known_error": "We have no test on magnets, and in our tests on 54 other crystals with direct gaps over 1.2 eV, it missed the refractive index measured below the gap by 3% on average."}, "notes": ["Spin–orbit coupling, which is left out, may change the gap and this spectrum.", "The onsets share the error of HSE06's gap. In our one test on a magnet of a 4d or 5d metal HSE06's gap was about 2 eV wider than the measured one, and in 44 magnetic insulators of 3d metals it missed by 0.7 eV on average.", "The remaining notes are on the crystal's structure and ground state.", "Without a U, the gap in r²SCAN+rVV10 of a compound with moments on an open d shell can be several times too narrow.", "The magnetic orders were compared without spin–orbit coupling, which is strong on Re, and can change which is lowest.", "r²SCAN+rVV10 can choose the wrong magnetic order, or give one to a crystal that really has none."], "caution": "Some of these results are doubtful; see the notes after them.", "structure": {"cell": {"a": 6.735, "b": 6.456, "c": 8.197, "alpha": 75.45, "beta": 85.51, "gamma": 83.62}, "sites": [["K", "1a", 0, 0, 0], ["Ag", "2i", 0.4795, 0.5014, 0.7627], ["Re", "1g", 0, 0.5, 0.5], ["Br", "2i", 0.0334, 0.5546, 0.7886], ["Br", "2i", 0.1657, 0.8343, 0.3729], ["Br", "2i", 0.3357, 0.2792, 0.5262], ["Br", "2i", 0.5018, 0.7887, 0.9443]], "relaxed_in": "r²SCAN+rVV10", "starting_structure": "a calculated one from the Alexandria database"}, "values": {"refractive_index_at_long_wavelengths": 3.6, "electronic_permittivity": 14.8, "refractive_index_at_589_nm": 1.77, "refractive_index_at_589_nm_by_polarisation": {"at 20° from b": 0.75, "at 17° from a": 2.22, "at 39° from c": 2.34}, "birefringence_at_long_wavelengths": 3.014, "birefringence_at_589_nm": 1.592, "abbe_number": null, "onset_of_direct_absorption_at_1_per_μm_eV": 0.54, "onset_above_band_gap_eV": 0.02, "onset_of_direct_absorption_at_10_per_μm_eV": 0.62, "direct_absorption_at_589_nm_per_μm": 6.8, "efficiency_of_an_ideal_solar_cell_0.5_μm_thick_by_direct_absorption_percent": 15.9}, "ground_state": {"method": "r²SCAN+rVV10", "program": "dft", "energy_above_hull_meV_per_atom": 45, "magnetic_order": "antiferromagnetic"}, "notes_on_the_results": {"notes": ["Every transition is moved up by 0.39 eV, which makes the least direct gap 0.54 eV, as in HSE06. That is also its band gap, to within 0.02 eV.", "The transition across r²SCAN+rVV10's least direct gap is weak: its Kane energy 2|p|²/m is 0.42 eV, as a mean over polarisations. No transition at that point up to 3.0 eV higher has a mean Kane energy of 1 eV. But absorption is strong just above that gap, so the transition across the least direct gap doesn't describe the edge.", "The polarisations' onsets lie close together: their spread, from where one reaches 1 per μm to where all do, is 0.06 eV.", "Up to 8 eV, the mean ε₂, smoothed by 0.1 eV, has peaks of 29 at 0.7 eV, 8.6 at 1.2 eV, 2.1 at 3.1 eV and 3.1 at 5.2 eV.", "Light of 589 nm lies above the direct gap, so the index there is the real part of a complex one, which we haven't tested and which can change fast with the wavelength. The mean index rises by 0.2930 from 656 to 486 nm, for an Abbe number of 2.7, which doesn't count, since the crystal absorbs at or near those wavelengths.", "The mean indices, the absorption, its onsets and the efficiency are from n and k averaged over the three principal polarisations, whose permittivities are the eigenvalues of the complex tensor. The electronic permittivity is the mean of those eigenvalues in the static limit, and so needn't be the mean index squared. At 589 nm the three polarisations have indices of 0.75, 2.22 and 2.34, and coefficients 4πk/λ of 13, 3.9 and 3.9 per μm. Where the polarisations differ much, a real film or powder can be far from their mean, depending on its grains' size and orientation. Strong transitions at lower photon energies push at least one polarisation's ε₁ near or below zero there. Local fields and those transitions' lifetimes would move and weaken that resonance, so the values at this wavelength are only rough.", "Sunlight (AM1.5G) offers 65.9 mA/cm² above the band gap of 0.53 eV, of which a film 500 nm thick on a mirror, with no reflection at its front, absorbs 65.0. With only the radiative loss of a perfect absorber with that gap, a film's efficiency would be 15.9%. That is as uncertain as the absorption near the edge.", "The shift exceeds the gap that it corrects, so the strength of the absorption near the edge is uncertain. Where that absorption is strong, the index is uncertain too, even at long wavelengths. In a magnet one shift for all transitions is crude, and those within an ion's own shell, which colour many such crystals, are missing. If p, d or f levels of Re form a band edge, spin–orbit coupling mixes them, which can brighten a weak or forbidden transition, though not one that parity forbids.", "The remaining notes are on the crystal's structure and ground state.", "The crystal's relaxation moved far from the starting structure.", "Against the structure on which the magnetic orders were first compared, the lowest one's relaxation strains the crystal by up to 1.2% and shifts atoms by up to 0.11 Å."]}, "run_times": {"this_property": ["HSE06 single point with band energies, 3 runs (24 atoms, 12 k-points, bands at 7 k-points, spin-polarised): 80 to 85 s each on 32 vCPUs (Intel Xeon), summing to 4.1 min.", "PBEsol+U single point, 6 runs (24 atoms, 6 k-points, spin-polarised): 18 to 25 s each on 4 vCPUs (Intel Xeon), summing to 2.0 min.", "PBEsol+U search for the lowest filling of the orbitals (24 atoms, 6 k-points, spin-polarised, light settings): 23 s on 4 vCPUs (Intel Xeon).", "r²SCAN+rVV10 single point with independent-particle optics (24 atoms, 160 k-points, 249 bands, k·p interpolation between the k-points, spin-polarised): 2.5 min on 16 vCPUs (AMD EPYC).", "r²SCAN+rVV10 single point with independent-particle optics (24 atoms, 160 k-points, 1 k-point for the optics, 41 empty bands, spin-polarised): 2.5 min on 16 vCPUs (AMD EPYC).", "Together these used 3.6 vCPU-hours."]}}